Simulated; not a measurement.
{"fragment": "Ni(Me-amd)2", "formula": "NiC8H18N4", "covered_by": "CH3*, 6 in the cell, or 3.9 a nm²", "abbreviations": {"Me-amd": "N,N'-dimethylacetamidinate, C4H9N2"}, "face": "NiSi(111)", "about": "Part of a network of reactions for the thermal atomic layer deposition of NiSi on itself. The slab was cut from the crystal at rev-vdW-DF2's lattice (a = 5.156, b = 3.364, c = 5.600 Å), and is 8.2 Å thick, with its lowest 57% of atoms held and Ni and Si outermost. In rev-vdW-DF2 it had the lowest surface energy, by only 1 to 3%, of 39 endings of 9 low-index faces that aren't polar, each in its smallest cell, at chemical potentials midway between those of the film's equilibria with its two neighbouring solids. In rev-vdW-DF2's tests of this slab with Cl, CO and an adatom, a finer k-mesh than the energies' moved an energy of adsorption by up to 0.01 eV (0.8%), a wider cell (where the site was the same) by 0.009 eV (0.7%), and more held layers by 0.03 eV (2.3%), where the percentages are of those energies' mean size.", "method": "Plane-wave PAW DFT in our DFT code. rev-vdW-DF2 made the structures and vibrations, from starts that learned potentials proposed, and r²SCAN+rVV10, optB88-vdW and RPBE are single points on those structures. optB88-vdW is close kin to rev-vdW-DF2, so their agreement shows little. RPBE has no dispersion, so it binds large fragments too weakly, to the slab and to each other. A star marks what is adsorbed. Energies are electronic, with no zero-point energy unless they say so. PET-MAD ran with D3 dispersion. The slab is Ni56Si64, with its lowest 68 atoms held, in a cell of 1.54 nm² by 27.5 Å, with a dipole correction. Its k-mesh is 2×2 shifted for structures and 3×3 shifted for energies, which are extrapolated from a Gaussian smearing of 0.2 eV. Each energy had a search for lower electronic states. rev-vdW-DF2's also tested for a magnet, and the other methods have spin only where it found one. In a bond or a structure the slab's atoms are marked (s) and the layer's (l), and z is from the slab's highest atom under the layer alone. Atoms count as bonded within 1.22 times the sum of their covalent radii plus 0.1 Å, and hollows of different stacking aren't told apart. Wavenumbers are with the slab held still, so by the reduced mass the stretch of a bond to one of its atoms is too low, by up to about half where that atom is much the lighter. The layer is held still too, so the stretch of a heavy atom's bond to one of its light atoms can be several times too low. The layer's copies are spectators, and whatever the equation names is added to them. Every structure has that same count, which stay whole on the slab but are arranged anew, and its energy is taken against the layer alone, as its own search arranged it, which needn't be the lowest way. What is added can squeeze the spectators into the rest of a small cell, which can cost more than on a wide face at this coverage. Only a metal atom that is added, bare or in a complex, may bond to spectators, and not if one of its ligands is their like. Any other bond to one counts as another species, and so as another step. Whether such a layer would form, or last at a process's temperature, isn't tested here.", "the_layer_alone_in_rev-vdW-DF2": {"copies_by_their_bonds": {"C to 1 Si": 6}}, "known_errors": ["Against 9 binding energies of H, O and small molecules on Ru, Rh and Ir, derived from measurements, the mean absolute error was 0.33 eV (29% of the mean size) in rev-vdW-DF2, 0.49 (43%) in r²SCAN+rVV10, 0.33 (29%) in optB88-vdW and 0.29 (25%) in RPBE. In rev-vdW-DF2, all of them were too strong. RPBE's error is mostly that of NH₃ and two alkanes, which it binds too weakly or not at all. In rev-vdW-DF2, 7 differences between them of over 0.2 eV (0.61 on average) were 25% off, and 100% had the right sign. So rev-vdW-DF2 missed our pass mark (0.2 eV and 25%, with differences under 50% off and 85% right in sign). Trends between faces are barely tested. No measured case had a halogen, a precursor or a large ligand, or was on Mo or a compound.", "In all 26 whole reactions that were checked against tabulated enthalpies (of metal halides, carbonyls and RuO₄), all four methods put the way from the gaseous precursor to the film too far uphill, by a mean 1.6 to 1.9 eV a molecule (47% to 57% of the mean size). Their spread doesn't show this error, and how it's shared among the steps is unknown.", "That check is of clean faces. Among spectators only two values were checked, water's binding among O on Ru and CO's barrier to burning among O on Rh (with 0.44 of a layer, against the measured 0.5), and the mean absolute error was 0.18 eV (20% of the mean size) in rev-vdW-DF2, 0.33 (37%) in r²SCAN+rVV10, 0.18 (21%) in optB88-vdW and 0.27 (30%) in RPBE. These are too few for a pass.", "A lower arrangement may exist. A fragment that is no step's reactant has seldom had such a start.", "Of 161 random states and tops on covered faces, a search twice as long from another seed found one lower by over 0.1 eV for 29 (18%), by 1.12 eV at most, and only a higher one for 25. It found one for 1 of the 2 that had none.", "In 14 random cases with no spin in the narrower cells, VASP's r²SCAN+rVV10 gave the saddles' heights over their two ends within 0.008 eV of this program's on average (1.0% of their mean size), and 0.04 eV at worst."], "search": "The learned potential PET-MAD relaxed 56 starts, and then 32 changes to the lowest. The starts brought the free molecule down onto the layer or into a hole in it, or took its poses from the clean face, so a lower form may lie behind a barrier. Some were set aside, as it broke up (4 starts); a spectator broke up (1 start). Another learned potential relaxed the lowest again. DFT relaxed 4 of the proposed structures.", "reaction": "Ni(Me-amd)2(g) → Ni(Me-amd)2*", "its_energy_eV": {"covered": {"rev-vdW-DF2": -3.19, "r²SCAN+rVV10": -3.52, "optB88-vdW": -3.4, "RPBE": -0.08, "range": "3.44 eV, 135% of their mean size (0.33 eV without RPBE)", "signs": "agree"}, "clean": {"rev-vdW-DF2": -4.87, "r²SCAN+rVV10": -5.34, "optB88-vdW": -4.96, "RPBE": -2.36}}, "rise_from_the_clean_face_eV": {"rev-vdW-DF2": 1.69, "r²SCAN+rVV10": 1.82, "optB88-vdW": 1.57, "RPBE": 2.28, "range": "0.71 eV, 39% of their mean size (0.25 eV without RPBE)", "signs": "agree"}, "entrance": "PET-MAD pressed the molecule through the layer onto the slab and lifted it off in several ways, and DFT relaxed only the highest point of the lowest one or two, with the height of its centre held and springs that keep its bonds from stretching far, which can raise it. A point whose layer then moved by over 0.8 Å is passed over, so the easiest way in may be lower. It lay 3.8 Å from the slab, and at -0.35 eV against the free molecule in rev-vdW-DF2. So no clear barrier over the gas was seen, but the potential may hide one further in. The layer moved by up to 0.4 Å in that relaxation, so a point further in may lie higher.", "in_rev-vdW-DF2": {"bonded": "Ni to 1 Ni and 3 Si; N to 1 Si (×2)", "bonded_on_the_clean_face": "Ni to 3 Si; N to 1 Si (×2)", "bonds_to_the_slab_Å": {"Ni1–Si(s)": [2.18, 2.27, 2.54], "Ni1–Ni(s)": [2.66], "N12–Si(s)": [1.88], "N27–Si(s)": [1.82]}, "own_bonds_Å": {"Ni1–N6": 1.95, "C2–N6": 1.46, "N6–C7": 1.31, "C7–C8": 1.5, "C7–N12": 1.36, "N12–C13": 1.45, "Ni1–N21": 1.98, "C17–N21": 1.45, "N21–C22": 1.31, "C22–C23": 1.51, "C22–N27": 1.37, "N27–C28": 1.47}, "bader_charge_e": -1.35, "bader_charges_e": {"Ni1": 0.02, "C2": 0.34, "N6": -1.12, "C7": 1.03, "C8": 0.02, "N12": -1.38, "C13": 0.33, "C17": 0.33, "N21": -1.12, "C22": 1.02, "C23": 0.01, "N27": -1.41, "C28": 0.32}, "work_function_eV": {"the_layer_alone": 4.24, "with_it": 3.16}, "to_the_nearest_spectators_Å": ["H16–H(l) 2.02", "H30–H(l) 2.24", "H18–H(l) 2.25"], "structure_Å": "Ni1 0.00 0.00 0.91; C2 1.25 -1.38 3.21; H3 0.50 -1.40 4.02; H4 2.25 -1.54 3.65; H5 1.05 -2.21 2.53; N6 1.19 -0.14 2.44; C7 1.78 0.96 2.85; C8 2.32 1.12 4.25; H9 2.32 0.17 4.79; H10 1.67 1.82 4.80; H11 3.33 1.53 4.25; N12 1.88 2.01 1.99; C13 2.35 3.27 2.52; H14 1.78 3.60 3.40; H15 2.23 4.04 1.73; H16 3.43 3.26 2.78; C17 -2.15 0.67 2.77; H18 -3.11 0.94 2.28; H19 -1.48 1.53 2.69; H20 -2.34 0.46 3.83; N21 -1.53 -0.45 2.08; C22 -1.93 -1.66 2.35; C23 -3.03 -1.92 3.37; H24 -2.67 -1.78 4.40; H25 -3.42 -2.94 3.27; H26 -3.85 -1.22 3.21; N27 -1.36 -2.74 1.72; C28 -1.30 -3.99 2.49; H29 -1.10 -3.78 3.55; H30 -0.46 -4.59 2.11; H31 -2.21 -4.61 2.40; Ni(s) -0.44 -1.08 -1.48; Si(s) -1.28 1.04 -0.65; Si(s) 1.57 1.85 0.15; Si(s) 1.56 -0.68 -0.45; Si(s) -0.99 -2.80 -0.06; H(l) 4.31 1.60 2.06; H(l) 1.38 -5.82 1.77; H(l) -3.24 3.18 2.36"}, "run_times": ["a search for a fragment's layers with the learned potential PET-MAD (200 atoms): 7,613 s on 16 vCPUs (AMD EPYC).", "anneals by molecular dynamics, and relaxations with a learned potential, and not DFT (144 atoms): 77 s on one shared H100.", "relaxations with a learned potential, and not DFT, 2 runs (144 to 175 atoms): 1 s each on one shared H100.", "rev-vdW-DF2 relaxation of a slab in our DFT code, 9 runs (144 to 175 atoms): 240 to 1,479 s each on 16 vCPUs (AMD EPYC, Intel Xeon).", "rev-vdW-DF2 single point on a slab in our DFT code, with a search for lower electronic states, 5 runs (144 to 175 atoms): 77 to 1,045 s each on 16 vCPUs (AMD EPYC, Intel Xeon).", "a search for a fragment's poses with the learned potential PET-MAD (151 atoms): 2,340 s on 16 vCPUs (Intel Xeon).", "a search for a fragment's poses among spectators with the learned potential PET-MAD (175 atoms): 2,536 s on 16 vCPUs (AMD EPYC).", "a run of our DFT code that needed more memory, 2 runs (144 to 175 atoms): 935 to 993 s each on 16 vCPUs (Intel Xeon).", "rev-vdW-DF2 single point on a slab in our DFT code, with a search for lower electronic states, 2 runs (144 to 175 atoms): 274 to 351 s each on 32 vCPUs (AMD EPYC).", "r²SCAN+rVV10 single point on a slab in our DFT code, with a search for lower electronic states, 4 runs (144 to 175 atoms): 361 to 608 s each on 16 vCPUs (AMD EPYC, Intel Xeon).", "optB88-vdW single point on a slab in our DFT code, with a search for lower electronic states, 4 runs (144 to 175 atoms): 145 to 284 s each on 16 vCPUs (Intel Xeon).", "RPBE single point on a slab in our DFT code, with a search for lower electronic states, 4 runs (144 to 175 atoms): 107 to 226 s each on 16 vCPUs (AMD EPYC, Intel Xeon).", "rev-vdW-DF2 force constants of an adsorbate by finite differences in our DFT code, 6 runs (175 atoms): 882 to 3,133 s each on 16 vCPUs (AMD EPYC, Intel Xeon).", "rev-vdW-DF2 relaxation with a molecule's height held in our DFT code, with the learned potential PET-MAD choosing the steps, 2 runs (175 atoms): 1,570 to 2,261 s each on 16 vCPUs (Intel Xeon)."]}